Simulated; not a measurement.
{"formula": "NbMoO4", "space_group": "Cmmm", "property": "effective masses", "method": {"name": "r²SCAN+U without spin–orbit coupling or phonons, as the bare bands' conductivity masses, averaged over each edge's carriers at 300 K", "program": "The DFT code and BoltzTraP2 26.3.1", "known_error": "We have no test on magnets, whose masses depend strongly on the functional and the U."}, "notes": ["A carrier's mass is the harmonic mean over directions.", "The distance to the next band is the least at one k-point, among the states within 0.1 eV of the edge.", "The moments are held in their order, which a real crystal may have lost at 300 K. Another order, even of nearly the same energy, can halve or double a heavy mass.", "These masses can depend strongly on the U, and with the same U two codes differed by a quarter in one of our tests. Real carriers in such a crystal may hop as small polarons, which are left out.", "The remaining notes are on the crystal's structure and ground state.", "The gap in r²SCAN+U may be too narrow, but a U on Mo or W can also open a gap in a crystal that is really a metal.", "r²SCAN+U can choose the wrong magnetic order, or give one to a crystal that really has none."], "caution": "The crystal's structure or ground state is in some doubt; see the notes after the results.", "structure": {"cell": {"a": 6.738, "b": 6.817, "c": 3.126}, "sites": [["Nb", "2a", 0, 0, 0], ["Mo", "2c", 0.5, 0, 0.5], ["O", "4g", 0.2902, 0, 0], ["O", "4j", 0, 0.187, 0.5]], "relaxed_in": "r²SCAN+U (U = 2.7 eV on Mo)", "starting_structure": "a calculated one from the Materials Project"}, "values": {"electron_mass_mₑ": 0.8, "electron_masses_by_direction_mₑ": {"along b": 0.45, "along c": 0.77, "along a": 4.5}, "electron_density_of_states_mass_mₑ": 1.1, "effective_density_of_conduction_states_at_300_K_per_cm3": 2.8e+19, "distance_to_the_next_conduction_band_of_its_spin_eV": 0.72, "hole_mass_mₑ": 2.0, "hole_masses_by_direction_mₑ": {"along b": 1.1, "along a": 3.3, "along c": 3.4}, "hole_density_of_states_mass_mₑ": 3.5, "effective_density_of_valence_states_at_300_K_per_cm3": 1.6e+20, "distance_to_the_next_valence_band_of_its_spin_eV": 0.2}, "ground_state": {"method": "r²SCAN+U", "program": "dft", "energy_above_hull_meV_per_atom": 13, "magnetic_order": "antiferromagnetic"}, "notes_on_the_results": {"notes": ["The magnetic cell is twice as large as the crystal's primitive cell. That folds the bands, so the next band can be the same one, brought from another wavevector.", "The remaining notes are on the crystal's structure and ground state.", "The crystal lies 13 meV per atom above another structure of this formula, one from our own calculations in space group I4_1md.", "A U works against bonds between atoms of Mo or W, and favours moments in their place: in our tests with r²SCAN, it removed the pairs of MoO₂'s measured structure, and took the real La₂Mo₂O₇ from 9 to 67 meV per atom above the hull. Here such atoms have moments and lie near enough to bond, so those moments, the structure and any gap may be false, and the crystal may seem more stable than it is."]}, "run_times": {"this_property": ["r²SCAN+U single point with band energies, 5 runs (12 atoms, 256 k-points, spin-polarised): from 9 s (bands at 75 k-points) to 37 s (bands at 320 k-points) on 16 vCPUs, summing to 96 s.", "r²SCAN+U single point with band energies (12 atoms, 256 k-points, bands at 1 k-point, spin-polarised): 30 s on 4 vCPUs (Intel Xeon).", "BoltzTraP2, band interpolation and Boltzmann transport (12 atoms, 6 bands, 580 irreducible k-points): 9 s on 4 vCPUs (AMD EPYC).", "Together these used 28 vCPU-minutes."]}}